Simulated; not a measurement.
{"formula": "Mn2TiS6", "space_group": "P-3m1", "property": "phonon spectrum", "method": {"name": "harmonic phonons by finite displacements in r²SCAN+rVV10", "program": "Our DFT code for the forces and phonopy 4.13 for the interpolation, with our own scripts for the force constants and sums", "known_error": "In our tests of r²SCAN, 11 of 136 crystals with a measured structure had an imaginary mode, and in 7 crystals whose lowest mode was at 20i to 73i cm⁻¹, VASP's lay within 9 cm⁻¹ of it."}, "notes": ["The force constants are from frozen waves at 4 distinct wavevectors, on a superlattice that is at least 6 Å across. The softest waves were calculated again with more k-points.", "The band gap in r²SCAN+rVV10 is too small for Born charges, so the LO–TO splitting is left out near Γ, and the top of each band of modes may be too low. So may the highest frequency, and any gap between the bands may be too wide or not be real.", "The zone's boundary is listed only where a wave doubles the cell.", "The dispersion's lines are in the reciprocal axes of the conventional cell, and run from Γ up to the wave that doubles the primitive cell. A point with * is interpolated, which is least sure for the lowest branches, and can make a real mode imaginary. On a superlattice under 10 Å across, a low mode with * can be off by half or more, as one was in our test of HfVGe. Without the LO–TO splitting, its longitudinal modes may be too low at ζ = 0, and any interpolated point is less sure.", "A negative frequency is an imaginary one.", "The remaining notes are on the crystal's structure and ground state.", "r²SCAN+rVV10 can choose the wrong magnetic order, or give one to a crystal that really has none."], "caution": "Some of these results are doubtful; see the notes after them.", "structure": {"cell": {"a": 3.378, "c": 16.935}, "sites": [["Mn", "2c", 0, 0, 0.3349], ["Ti", "1a", 0, 0, 0], ["S", "2d", "1/3", "2/3", 0.0838], ["S", "2d", "1/3", "2/3", 0.4115], ["S", "2d", "1/3", "2/3", 0.7418]], "relaxed_in": "r²SCAN+rVV10", "starting_structure": "a calculated one, made by putting other elements into a structure from the Materials Project or the Crystallography Open Database and relaxing it with the learned potential PET-OMat"}, "values": {"has_imaginary_modes": true, "most_imaginary_frequency_cm-1": -33, "most_imaginary_at": "M", "highest_frequency_cm-1": 408, "optical_frequencies_at_gamma_cm-1": [29, 29, 31, 31, 50, 54, 148, 148, 249, 249, 262, 262, 263, 263, 296, 296, 299, 299, 319, 322, 342, 381, 387, 405], "frequencies_at_zone_boundary_cm-1": {"M": [-33, 102, 141, 146, 157, 159, 187, 214, 221, 223, 248, 252, 254, 262, 262, 271, 275, 286, 296, 311, 313, 317, 321, 342, 362, 364, 383], "L": [-33, 102, 141, 146, 157, 159, 187, 214, 221, 223, 248, 252, 254, 262, 262, 271, 275, 286, 296, 311, 313, 317, 321, 342, 361, 364, 383], "A": [17, 17, 18, 18, 28, 30, 34, 34, 60, 148, 148, 249, 249, 262, 262, 263, 263, 296, 296, 299, 299, 318, 323, 341, 383, 386, 408]}, "dispersion_cm-1": {"(ζ, 0, 0)": {"ζ = 0": [0, 0, 0, 29, 29, 31, 31, 50, 54, 148, 148, 249, 249, 262, 262, 263, 263, 296, 296, 299, 299, 319, 322, 341, 381, 387, 405], "ζ = 1/4*": [84, 86, 89, 93, 115, 117, 168, 170, 178, 198, 226, 244, 250, 253, 273, 278, 281, 289, 291, 293, 296, 331, 332, 337, 358, 361, 363], "ζ = 1/2": [-33, 102, 141, 146, 157, 159, 187, 214, 221, 223, 248, 252, 254, 262, 262, 271, 275, 286, 296, 311, 313, 317, 321, 342, 362, 364, 383]}, "(ζ, ζ, 0)": {"ζ = 0": [0, 0, 0, 29, 29, 31, 31, 50, 54, 148, 148, 249, 249, 262, 262, 263, 263, 296, 296, 299, 299, 319, 322, 341, 381, 387, 405], "ζ = 1/3*": [102, 155, 158, 186, 186, 207, 207, 208, 208, 259, 259, 262, 262, 272, 275, 277, 278, 278, 284, 320, 321, 325, 325, 328, 328, 330, 330], "ζ = 1/2": [-33, 102, 141, 146, 157, 159, 187, 214, 221, 223, 248, 252, 254, 262, 262, 271, 275, 286, 296, 311, 313, 317, 321, 342, 362, 364, 383]}, "(0, 0, ζ)": {"ζ = 0": [0, 0, 0, 29, 29, 31, 31, 50, 54, 148, 148, 249, 249, 262, 262, 263, 263, 296, 296, 299, 299, 319, 322, 341, 381, 387, 405], "ζ = 1/4*": [9, 9, 15, 24, 24, 33, 33, 42, 58, 148, 148, 249, 249, 262, 262, 263, 263, 296, 296, 299, 299, 319, 323, 341, 382, 387, 407], "ζ = 1/2": [17, 17, 18, 18, 28, 30, 34, 34, 60, 148, 148, 249, 249, 262, 262, 263, 263, 296, 296, 299, 299, 318, 323, 341, 383, 386, 408]}}, "density_of_states": {"bin_width_cm-1": 25, "percent_of_modes": [0, 1, 2, 5, 5, 6, 5, 5, 8, 5, 16, 15, 10, 10, 7, 1, 0], "percent_imaginary": 0.1}, "mean_frequency_cm-1": null, "zero_point_energy_meV_per_atom": null, "vibrational_entropy_J_per_K_mol_atoms": null, "isochoric_heat_capacity_J_per_K_mol_atoms": null}, "ground_state": {"method": "r²SCAN+rVV10", "program": "our DFT code", "energy_above_hull_meV_per_atom": 1, "magnetic_order": "ferromagnetic", "kind_of_order_is_decided_in_this_method": false}, "notes_on_the_results": {"notes": ["With so small a gap the electrons are smeared by 0.15 eV, as a metal's are, which can put some of them across it.", "There are imaginary modes at 2 of the 4 wavevectors that were calculated. The lowest calculated mode is 33i cm⁻¹ at M. It has 86% of its kinetic energy on Ti and 14% on S, and moves the atoms mostly perpendicular to c. Ti moves furthest. So the crystal would distort at 0 K, unless zero-point motion prevents it. Heat can make such a structure stable, which harmonic phonons can't show.", "The sums over the modes don't count as values, since they need every mode to be real. With every imaginary mode taken as a real one of the same size, the sums over the zone give a mean frequency of 242 cm⁻¹, a zero-point energy of 45.1 meV per atom, and at 298 K an entropy of 24.8 and a heat capacity of 22.0 J/(K·mol of atoms).", "The forces are those of its calculated ferromagnetic order at 0 K.", "The remaining notes are on the crystal's structure and ground state.", "The crystal's relaxation moved far from the starting structure.", "The magnetic order is undecided, since the lowest states are too close to rank with confidence.", "Calculated moments can open a gap as narrow as this crystal's in one that is really a metal, as r²SCAN's do in TaSe₂, though a real gap may also be wider."]}, "run_times": {"this_property": ["Our DFT code, r²SCAN+rVV10 single point, 66 runs (spin-polarised): from 22 s (9 atoms, 1,600 k-points) to 5.2 min (18 atoms, 800 k-points) on 16 vCPUs, summing to 2.4 h.", "phonopy, phonon spectrum and thermal properties from given force constants (9 atoms): 2 s on 4 vCPUs (AMD EPYC).", "phonopy, phonon density of states from given force constants (9 atoms): 2 s on 4 vCPUs (AMD EPYC).", "phonopy, phonon dispersion from given force constants (9 atoms): 1 s on 4 vCPUs (AMD EPYC).", "Together these used 39 vCPU-hours."]}}